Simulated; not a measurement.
{"formula": "Sr2InTaO6", "space_group": "P2_1/c", "property": "lattice thermal conductivity", "of": {"temperature_K": 300}, "method": {"name": "the phonons' Boltzmann equation with three-phonon, four-phonon and isotope scattering, and wave-like tunnelling between branches, on forces from r²SCAN", "program": "The DFT code, phono3py 4.13 and FourPhonon 1.3, with our own scripts for the force constants", "known_error": "In our test of r²SCAN near 300 K on 44 crystals that are bonded in three dimensions, it lay typically 13% above single crystals' measured values and 50% above polycrystals', and one in ten was off by a factor of 2."}, "notes": ["The conductivity is a mean over directions, for the perfect lattice as it is at 0 K, whether or not that survives to this temperature.", "The force constants were fitted to the forces in 70 randomly displaced supercells, with Born charges found by perturbation theory with r²SCAN.", "The strongest bonds set the cubic forces' share, which says little of a loosely held atom.", "The carriers' medians are weighted by the heat that each mode carries, and that of the free path needn't be the product of the other two. These medians follow whichever modes still carry the heat, so more scattering can raise them.", "Branches are counted from the lowest at each wavevector.", "The phonons' mesh has 315 wavevectors, and a listed mode's share of the heat is that of all its equivalent wavevectors together. The modes nearest Γ also stand for the longer waves that the mesh misses, so their shares, and those of the lowest frequencies, depend on the mesh.", "Tunnelling between branches is in the conductivity, and is left out of the shares of the heat and of the medians.", "The grains' walls are taken to scatter every phonon. The values by axis within one grain have the bulk crystal's tunnelling.", "Wavevectors q are in the reciprocal axes of the conventional cell.", "The values leave out spin–orbit coupling.", "The remaining notes are on the crystal's structure and ground state.", "In a wide-gap oxide of Ti, V, Nb, Ta, Mo or W, the gap in r²SCAN is typically 0 to 15% below the measured edge of absorption, by our tests."], "structure": {"cell": {"a": 5.735, "b": 5.766, "c": 9.933, "beta": 125.19}, "sites": [["Sr", "4e", 0.2555, 0.0292, 0.7496], ["In", "2a", 0, 0, 0], ["Ta", "2d", 0.5, 0, 0.5], ["O", "4e", 0.1913, 0.0158, 0.2606], ["O", "4e", 0.2623, 0.7064, 0.0352], ["O", "4e", 0.3327, 0.2264, 0.0375]], "relaxed_in": "r²SCAN", "starting_structure": "a measured one from the Crystallography Open Database"}, "values": {"conductivity_W_per_m_K": 4.1, "conductivity_by_axis_W_per_m_K": {"a": 4.0, "b": 3.9, "c": 4.2}, "isotopically_pure_conductivity_W_per_m_K": 4.1, "conductivity_in_100_nm_grains_W_per_m_K": 3.0, "conductivity_by_axis_within_one_100_nm_grain_W_per_m_K": {"a": 3.0, "b": 3.0, "c": 3.1}, "frequency_below_which_heat_is_carried_in_100_nm_grains_cm-1": {"50%": 75, "90%": 326}, "percent_of_heat_by_the_lowest_three_branches_in_100_nm_grains": 55, "lattice_thermal_diffusivity_mm2_per_s": 1.6, "isochoric_heat_capacity_MJ_per_m3_K": 2.51, "heat_carriers": {"median_free_path_nm": 26, "median_speed_km_per_s": 2.8, "median_lifetime_ps": 8.3, "percent_of_heat_capacity_that_carries_half_the_heat": 0.63}, "frequency_below_which_heat_is_carried_cm-1": {"50%": 66, "90%": 246}, "percent_of_heat_by_frequency_cm-1": {"0 to 50": 37, "50 to 100": 35, "100 to 150": 12, "150 to 200": 4, "200 to 250": 2, "250 to 300": 2, "300 to 350": 2, "350 to 400": 2, "over 400": 4}, "percent_of_heat_by_branch": {"1": 20, "2": 21, "3": 26, "4": 1, "5": 2, "6": 1, "7 to 60": 29}, "modes_that_carry_the_most_heat": [{"branch": 3, "at": "q = (1/9, 0, −1/5)", "equivalent_wavevectors": 2, "frequency_cm-1": 45, "speed_km_per_s": 5.9, "lifetime_ps": 29, "percent_of_heat": 4.6}, {"branch": 3, "at": "q = (0, 1/7, 1/5)", "equivalent_wavevectors": 4, "frequency_cm-1": 70, "speed_km_per_s": 5.7, "lifetime_ps": 14, "percent_of_heat": 3.8}, {"branch": 3, "at": "q = (1/9, 0, 0)", "equivalent_wavevectors": 2, "frequency_cm-1": 48, "speed_km_per_s": 5.9, "lifetime_ps": 22, "percent_of_heat": 3.8}, {"branch": 3, "at": "q = (0, 0, 1/5)", "equivalent_wavevectors": 2, "frequency_cm-1": 50, "speed_km_per_s": 6.0, "lifetime_ps": 17, "percent_of_heat": 2.9}, {"branch": 3, "at": "q = (1/9, 1/7, −1/5)", "equivalent_wavevectors": 4, "frequency_cm-1": 66, "speed_km_per_s": 5.5, "lifetime_ps": 9.9, "percent_of_heat": 2.7}, {"branch": 3, "at": "q = (0, 1/7, 0)", "equivalent_wavevectors": 2, "frequency_cm-1": 48, "speed_km_per_s": 5.5, "lifetime_ps": 15, "percent_of_heat": 2.6}, {"branch": 2, "at": "q = (0, 1/7, 0)", "equivalent_wavevectors": 2, "frequency_cm-1": 29, "speed_km_per_s": 3.4, "lifetime_ps": 35, "percent_of_heat": 2.3}, {"branch": 3, "at": "q = (1/9, 1/7, 0)", "equivalent_wavevectors": 4, "frequency_cm-1": 69, "speed_km_per_s": 5.5, "lifetime_ps": 8.3, "percent_of_heat": 2.2}], "heat_capacity_weighted_anharmonic_linewidth_percent_of_frequency": 2.8, "cubic_forces_at_classical_thermal_displacements_percent_of_harmonic": 15, "four_phonon_percent_of_heat_carrying_phonons_scattering": 9, "tunnelling_percent_of_conductivity": 13}, "ground_state": {"method": "r²SCAN", "program": "dft", "energy_above_hull_meV_per_atom": 0, "magnetic_order": "none"}, "notes_on_the_results": {"notes": ["The conductivity would be 9% higher without four-phonon scattering, and unchanged in the relaxation-time approximation.", "Our own correction for the longest sound waves, which phono3py's mesh samples poorly, gives 15% of the conductivity.", "Tunnelling isn't calculated again for the mean values without four-phonon scattering, with one isotope of each element and in grains, but is held at 0.51 W/(m K).", "By the fitted force constants, the lowest optical mode at Γ is 87 cm⁻¹, with 42% of its kinetic energy on Sr, 37% on Ta and 12% on O; and the lowest mode of the waves that double the cell, at q = (0, 0, 1/2), is 63 cm⁻¹, with 35% of its kinetic energy on Sr, 32% on Ta, 19% on In and 14% on O.", "A separate calculation of its harmonic spectrum, by frozen waves, found no imaginary mode at its own wavevectors."]}, "run_times": {"this_property": ["Drawing of randomly displaced supercells: 3 s on 4 vCPUs (AMD EPYC).", "r²SCAN single point, 74 runs: from 8 s (60 atoms, 6 k-points) to 37 s (100 atoms, 4 k-points) on 16 vCPUs (AMD EPYC), summing to 20 min.", "r²SCAN DFPT permittivity and Born charges with their ground state (20 atoms, 36 k-points, further k-points of its own for the field's response): 23 s on 16 vCPUs (AMD EPYC).", "phono3py and FourPhonon, phonon Boltzmann transport with three-phonon scattering and randomly sampled four-phonon processes, after a fit of force constants to given forces (20 atoms, 315 three-phonon q-points): 5.5 min on 16 vCPUs (AMD EPYC).", "Together these used 7.0 vCPU-hours."]}}